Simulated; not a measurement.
{"formula": "CuAu4Zn2Ge", "space_group": "R-3m", "property": "orbital make-up of the electronic states", "method": {"name": "r²SCAN, with Löwdin's projections of the states", "program": "our DFT code", "known_error": "In our tests on 61 crystals, our DFT code and VASP agreed within 0.05 eV on a centre and 1 point on a share nine times in ten, but another choice of orbitals often changes a share by 10 to 60% of itself, and typically moves a centre by 0.1 eV, or by 0.3 for an early metal's d and 0.7 for a metal's p."}, "notes": ["Our DFT code projects the states on free atoms' orbitals, made orthogonal by Löwdin's method, and our own script averages over energy, so counts and shares are approximate.", "A shell's centre is the mean energy of the middle 80% of its filled states, over all its element's atoms, and its marks are the means around their 10% and 90% points. Its count includes its share of the bonds, so a formally empty shell has one too.", "In our tests against measurement (in arXiv:1505.05245 and arXiv:2007.11150), r²SCAN put the d states of Zn and Cd 1.6 to 3.2 eV too high.", "Energies are from the Fermi level, and states are counted down to −12 eV, or −17 for Zn 3d, Ge 4s and Ge 4p. A shell may have gaps between its marks, so its centre is a mean and needn't be a level. Weight in a distant band can pull a mark far out, and the centre too.", "Densities of states are of both spins, and are converged to about 5%, except beside narrow peaks and in dips. Those at the Fermi level are averaged over about 0.1 eV, so beside a steep edge they take in its tail.", "These states are calculated without spin–orbit coupling, which would split Au 5d."], "caution": "Some of these results are doubtful; see the notes after them.", "structure": {"cell": {"a": 4.411, "c": 22.857}, "sites": [["Cu", "3a", 0, 0, 0], ["Au", "6c", 0, 0, 0.1196], ["Au", "6c", 0, 0, 0.3737], ["Zn", "6c", 0, 0, 0.2573], ["Ge", "3b", 0, 0, 0.5]], "relaxed_in": "r²SCAN", "starting_structure": "a calculated one from the Alexandria database"}, "values": {"filled_shells": {"Cu 3d": {"electrons_per_atom": 9.8, "centre_eV": -2.67, "lower_mark_eV": -4.6, "upper_mark_eV": -2.0}, "Au 5d": {"electrons_per_atom": 9.7, "centre_eV": -5.08, "lower_mark_eV": -6.8, "upper_mark_eV": -3.3}, "Zn 3d": {"electrons_per_atom": 10.0, "centre_eV": -7.95, "lower_mark_eV": -8.2, "upper_mark_eV": -6.8}, "Ge 4s": {"electrons_per_atom": 1.8, "centre_eV": -8.4, "lower_mark_eV": -11.1, "upper_mark_eV": -1.8}, "Ge 4p": {"electrons_per_atom": 3.2, "centre_eV": -4.13, "lower_mark_eV": -7.8, "upper_mark_eV": -0.7}}, "states_at_the_fermi_level_per_eV_per_atom": 0.26, "mean_states_per_eV_per_atom_in_ranges_from_the_fermi_level": {"−1.5 to 0 eV": 0.3, "−0.3 to 0 eV": 0.27, "0 to 0.3 eV": 0.27, "0 to 1.5 eV": 0.28}, "shares_at_the_fermi_level_percent": {"Ge 4p": 18, "Au 5d": 13, "Ge 4s": 5, "Cu 3d": 4, "Zn 3d": 1, "the rest": 59}, "states_at_the_fermi_level_per_eV_per_atom_of_its_element": {"Cu 3d": 0.091, "Au 5d": 0.07, "Zn 3d": 0.005, "Ge 4s": 0.1, "Ge 4p": 0.37}}, "ground_state": {"method": "r²SCAN", "program": "our DFT code", "energy_above_hull_meV_per_atom": 104, "magnetic_order": "none"}, "notes_on_the_results": {"notes": ["Within 1.5 eV of the Fermi level the density of states, per eV and atom and averaged over about 0.1 eV, is highest (0.35) at −1.00 eV. Within 1.5 eV of the Fermi level it is lowest (0.23) at +0.55 eV.", "The rest of the states lies in shells that aren't named, such as most elements' outer s, or in no orbital, as between the atoms. At the Fermi level it is so large that the named shells are a poor description. Most metals' empty p shells aren't projected on, so their neighbours' counts and shares take in part of that weight."]}, "run_times": {"this_property": ["Our DFT code, r²SCAN single point with density of states (8 atoms, 10×10×10 k-mesh, 17×17×17 k-mesh for the density of states): 26 s on 16 vCPUs (AMD EPYC)."]}}